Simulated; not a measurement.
{"formula": "BaPt2Sn2", "space_group": "C2/m", "property": "orbital make-up of the electronic states", "method": {"name": "r²SCAN, with Löwdin's projections of the states", "program": "our DFT code", "known_error": "In our tests on 61 crystals, our DFT code and VASP agreed within 0.05 eV on a centre and 1 point on a share nine times in ten, but another choice of orbitals often changes a share by 10 to 60% of itself, and typically moves a centre by 0.1 eV, or by 0.3 for an early metal's d and 0.7 for a metal's p."}, "notes": ["Our DFT code projects the states on free atoms' orbitals, made orthogonal by Löwdin's method, and our own script averages over energy, so counts and shares are approximate.", "A shell's centre is the mean energy of the middle 80% of its filled states, over all its element's atoms, and its marks are the means around their 10% and 90% points. Its count includes its share of the bonds, so a formally empty shell has one too.", "Energies are from the Fermi level, and states are counted down to −12 eV, or −17 for Ba 5p, Sn 5s and Sn 5p. A shell may have gaps between its marks, so its centre is a mean and needn't be a level. Weight in a distant band can pull a mark far out, and the centre too.", "Densities of states are of both spins, and are converged to about 5%, except beside narrow peaks and in dips. Those at the Fermi level are averaged over about 0.1 eV, so beside a steep edge they take in its tail.", "The rest of the states lies in shells that aren't named, such as most elements' outer s, or in no orbital, as between the atoms. Most metals' empty p shells aren't projected on, so their neighbours' counts and shares take in part of that weight.", "The empty d shell of Ba is projected on for the shares, and not for the counts.", "The d shell of Ba is wide enough to take in part of the neighbours' states, so its weight at the Fermi level can be too high.", "These states are calculated without spin–orbit coupling, which would split Ba 5p, Pt 5d and Sn 5p."], "caution": "The crystal's structure or ground state is in some doubt; see the notes after the results.", "values": {"filled_shells": {"Ba 5p": {"electrons_per_atom": 6.0, "centre_eV": -13.73, "lower_mark_eV": -13.8, "upper_mark_eV": -13.3}, "Pt 5d": {"electrons_per_atom": 9.2, "centre_eV": -3.25, "lower_mark_eV": -4.9, "upper_mark_eV": -1.7}, "Sn 5s": {"electrons_per_atom": 1.6, "centre_eV": -7.5, "lower_mark_eV": -9.4, "upper_mark_eV": -1.9}, "Sn 5p": {"electrons_per_atom": 2.9, "centre_eV": -3.09, "lower_mark_eV": -6.2, "upper_mark_eV": -0.5}}, "states_at_the_fermi_level_per_eV_per_atom": 0.35, "mean_states_per_eV_per_atom_in_ranges_from_the_fermi_level": {"−1.5 to 0 eV": 0.46, "−0.3 to 0 eV": 0.36, "0 to 0.3 eV": 0.39, "0 to 1.5 eV": 0.44}, "shares_at_the_fermi_level_percent": {"Sn 5p": 41, "Pt 5d": 25, "Ba 5d": 18, "Sn 5s": 7, "the rest": 10}, "states_at_the_fermi_level_per_eV_per_atom_of_its_element": {"Ba 5d": 0.3, "Pt 5d": 0.21, "Sn 5s": 0.061, "Sn 5p": 0.35}}, "structure": {"cell": {"a": 6.648, "b": 7.047, "c": 6.168, "beta": 117.67}, "sites": [["Ba", "2a", 0, 0, 0], ["Pt", "4h", 0, 0.1991, 0.5], ["Sn", "4i", 0.3881, 0, 0.6953]], "relaxed_in": "r²SCAN", "starting_structure": "a calculated one from the Alexandria database"}, "ground_state": {"method": "r²SCAN", "program": "our DFT code", "energy_above_hull_meV_per_atom": 50, "magnetic_order": "none"}, "notes_on_the_results": {"notes": ["Within 1.5 eV of the Fermi level the density of states, per eV and atom and averaged over about 0.1 eV, is highest (0.67) at −0.65 eV. It stays above half of that from −1.33 to −0.12 eV. Within 1.5 eV of the Fermi level it is lowest (0.30) at the upper end of that range.", "The remaining notes are on the crystal's structure and ground state.", "The crystal lies 50 meV per atom above another structure of this formula, one from OQMD in space group P2_1/m."]}, "run_times": {"this_property": ["Our DFT code, r²SCAN single point with density of states, 2 runs (5 atoms, 448 k-points, 2,700-point k-mesh for the density of states): 22 to 24 s each on 16 vCPUs (Intel Xeon).", "Of these, the runs added for the analysis of the shells (methods run: r²SCAN) used 6.4 vCPU-minutes.", "Of these, the runs added for the analysis of the Fermi level (methods run: r²SCAN) used 5.9 vCPU-minutes.", "A calculation may also rest on runs that weren't added for it."]}}